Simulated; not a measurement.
{"formula": "Ca2Mn(BO3)2", "space_group": "C2/m", "property": "Bader charges", "method": {"name": "r²SCAN+U (U = 1.7 eV on Mn), with Bader's analysis of the density", "program": "our DFT code", "known_error": "In our tests on over 100 crystals, our DFT code's and VASP's mean charges of an element differed by 0.01 e in the median, and by about 0.3 e at most, in perchlorates, where our DFT code's match a calculation with all the electrons."}, "notes": ["A Bader charge is not an oxidation state: in a salt it's usually smaller, and in an alloy it also counts how the atoms share the space.", "Our own script averages the atoms' charges, and gives any maximum of the density on a bond between two like atoms of a non-metal or metalloid to those atoms.", "The remaining notes are on the crystal's structure and ground state.", "In our tests on oxides of divalent Mn or Ni, the gap in r²SCAN with a U was mostly too narrow, by up to 1.8 eV.", "r²SCAN+U can choose the wrong magnetic order, or give one to a crystal that really has none."], "values": {"mean_charges_e": {"Ca": 1.63, "Mn": 1.56, "B": 2.39, "O": -1.6}, "mean_basin_volumes_Å3": {"Ca": 11.7, "Mn": 9.5, "B": 1.5, "O": 13.8}}, "structure": {"cell": {"a": 8.79, "b": 5.103, "c": 6.009, "beta": 118.14}, "sites": [["Ca", "4i", 0.2035, 0, 0.6822], ["Mn", "2a", 0, 0, 0], ["B", "4i", 0.4541, 0, 0.2471], ["O", "4i", 0.2789, 0, 0.1333], ["O", "8j", 0.0476, 0.2686, 0.3013]], "relaxed_in": "r²SCAN+U (U = 1.7 eV on Mn)", "starting_structure": "a calculated one from the Open Quantum Materials Database"}, "ground_state": {"method": "r²SCAN+U", "program": "our DFT code", "energy_above_hull_meV_per_atom": 24, "magnetic_order": "antiferromagnetic"}, "run_times": {"this_property": ["Our DFT code, r²SCAN+U single point with Bader charges (22 atoms, 180 k-points, spin-polarised): 51 s on 16 vCPUs (AMD EPYC)."]}}